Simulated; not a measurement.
{"formula": "Hf2RuPdSb2", "space_group": "I-42d", "property": "infrared spectrum", "method": {"name": "r²SCAN, from the harmonic vibrations at Γ and the Born charges", "program": "dft", "known_error": "In our tests of r²SCAN on 200 measured infrared and Raman lines of 41 crystals, half of the frequencies were within 1.6% and nine in ten within 7%, soft ones worst, but no intensity was compared with a measurement."}, "notes": ["By symmetry, the optical modes are 2A1 + 4B1, seen in Raman spectra alone; 5B2 + 9E, seen in both Raman and infrared spectra; and 4A2, seen in neither.", "Only a few kinds of bond are examined in naming a mode's motion, so it may also stretch others.", "The lines are at their harmonic, transverse frequencies. Stability away from Γ wasn't calculated. Intensities are areas, averaged over directions and for a mole of the formula as it's written. A relative one has the largest as 100, and is null where symmetry forbids the line. Brackets give the direction of the field that is absorbed. Only the main shares of the kinetic energy are given.", "The values leave out spin–orbit coupling."], "caution": "The crystal's structure or ground state is in some doubt; see the notes after the results.", "structure": {"cell": {"a": 6.305, "c": 12.571}, "sites": [["Hf", "8d", 0.244, 0.25, 0.125], ["Ru", "4a", 0, 0, 0], ["Pd", "4b", 0, 0, 0.5], ["Sb", "8d", 0.7554, 0.25, 0.125]], "relaxed_in": "r²SCAN", "starting_structure": "a calculated one from the Open Quantum Materials Database"}, "values": {"infrared_active_lines": 14, "strongest_line_cm-1": 217, "its_intensity_km_per_mol": 645, "total_intensity_km_per_mol": 1940, "highest_polar_longitudinal_frequency_cm-1": 245, "lines": [{"frequency_cm-1": 97, "symmetry": "A2", "relative_intensity": null, "raman_active": false, "kinetic_energy": "Hf 64%, Sb 36%"}, {"frequency_cm-1": 103, "symmetry": "A1", "relative_intensity": null, "raman_active": true, "kinetic_energy": "Hf 63%, Sb 37%"}, {"frequency_cm-1": 106, "symmetry": "B2 (∥ c)", "relative_intensity": 1, "raman_active": true, "kinetic_energy": "Hf 74%, Sb 26%"}, {"frequency_cm-1": 107, "symmetry": "B1", "relative_intensity": null, "raman_active": true, "kinetic_energy": "Hf 76%, Sb 24%"}, {"frequency_cm-1": 107, "symmetry": "E (⊥ c)", "relative_intensity": 0, "raman_active": true, "kinetic_energy": "Hf 60%, Sb 37%"}, {"frequency_cm-1": 108, "symmetry": "A2", "relative_intensity": null, "raman_active": false, "kinetic_energy": "Hf 68%, Sb 32%"}, {"frequency_cm-1": 124, "symmetry": "E (⊥ c)", "relative_intensity": 0, "raman_active": true, "kinetic_energy": "Hf 54%, Pd 33%"}, {"frequency_cm-1": 128, "symmetry": "B1", "relative_intensity": null, "raman_active": true, "kinetic_energy": "Pd 50%, Sb 30%"}, {"frequency_cm-1": 128, "symmetry": "B2 (∥ c)", "relative_intensity": 0, "raman_active": true, "kinetic_energy": "Pd 40%, Sb 28%, Ru 20%"}, {"frequency_cm-1": 131, "symmetry": "E (⊥ c)", "relative_intensity": 2, "raman_active": true, "kinetic_energy": "Hf 50%, Pd 24%, Sb 24%"}, {"frequency_cm-1": 138, "symmetry": "E (⊥ c)", "relative_intensity": 0, "raman_active": true, "kinetic_energy": "Sb 52%, Ru 20%, Hf 17%"}, {"frequency_cm-1": 156, "symmetry": "E (⊥ c)", "relative_intensity": 12, "raman_active": true, "kinetic_energy": "Hf 48%, Sb 45%"}, {"frequency_cm-1": 157, "symmetry": "B2 (∥ c)", "relative_intensity": 8, "raman_active": true, "kinetic_energy": "Hf 49%, Sb 47%"}, {"frequency_cm-1": 172, "symmetry": "E (⊥ c)", "relative_intensity": 0, "raman_active": true, "kinetic_energy": "Pd 52%, Ru 30%", "motion": "stretches Pd–Sb"}, {"frequency_cm-1": 185, "symmetry": "A2", "relative_intensity": null, "raman_active": false, "kinetic_energy": "Sb 63%, Hf 37%"}, {"frequency_cm-1": 188, "symmetry": "A1", "relative_intensity": null, "raman_active": true, "kinetic_energy": "Sb 63%, Hf 37%"}, {"frequency_cm-1": 189, "symmetry": "E (⊥ c)", "relative_intensity": 22, "raman_active": true, "kinetic_energy": "Pd 50%, Sb 39%", "motion": "stretches Pd–Sb"}, {"frequency_cm-1": 191, "symmetry": "B1", "relative_intensity": null, "raman_active": true, "kinetic_energy": "Pd 49%, Sb 33%", "motion": "stretches Pd–Sb"}, {"frequency_cm-1": 192, "symmetry": "A2", "relative_intensity": null, "raman_active": false, "kinetic_energy": "Sb 69%, Hf 31%"}, {"frequency_cm-1": 195, "symmetry": "B2 (∥ c)", "relative_intensity": 29, "raman_active": true, "kinetic_energy": "Pd 46%, Sb 36%", "motion": "stretches Pd–Sb"}, {"frequency_cm-1": 200, "symmetry": "E (⊥ c)", "relative_intensity": 63, "raman_active": true, "kinetic_energy": "Ru 54%, Sb 29%", "motion": "stretches Ru–Sb"}, {"frequency_cm-1": 206, "symmetry": "B2 (∥ c)", "relative_intensity": 62, "raman_active": true, "kinetic_energy": "Ru 60%, Sb 33%", "motion": "stretches Ru–Sb"}, {"frequency_cm-1": 217, "symmetry": "B1", "relative_intensity": null, "raman_active": true, "kinetic_energy": "Ru 82%", "motion": "stretches Ru–Sb"}, {"frequency_cm-1": 217, "symmetry": "E (⊥ c)", "relative_intensity": 100, "raman_active": true, "kinetic_energy": "Ru 74%, Sb 21%", "motion": "stretches Ru–Sb"}]}, "ground_state": {"method": "r²SCAN", "program": "dft", "energy_above_hull_meV_per_atom": 0, "magnetic_order": "none"}, "notes_on_the_results": {"notes": ["The Born charges, as means over directions and each element's atoms, are 3.18 for Hf, −6.44 for Ru, −3.15 for Pd and 1.62 for Sb.", "The remaining notes are on the crystal's structure and ground state.", "Without spin–orbit coupling, a narrow gap in r²SCAN of a compound of Sb, Te, Hg or Tl can be too wide as well as too narrow."]}, "run_times": {"this_property": ["r²SCAN DFPT Γ-point phonons, permittivity and Born charges with their ground state (12 atoms, 5×5×5 k-mesh, further k-points of its own for the field's response): 1.8 min on 16 vCPUs (AMD EPYC)."]}}